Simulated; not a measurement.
{"formula": "Ti2Ag", "space_group": "I4/mmm", "property": "relaxed structure and ground state", "method": {"name": "r²SCANh", "program": "dft", "in_general": "The crystal is relaxed with density functional theory in a plane-wave PAW code, using r²SCANh, a hybrid of r²SCAN with a tenth of exact exchange, with spin. DFT starts from a learned potential's guess (PET-MAD or PET-OMat) where that lies near the starting structure, and from the starting structure too where the guess goes far. A few collinear magnetic orders are tried wherever a moment survives, and the relaxation keeps the starting symmetry unless such an order lowers it. All this is at 0 K, for perfectly ordered crystals, without zero-point energy, spin–orbit coupling, a Hubbard U or long-range dispersion forces. Here r²SCAN relaxes each crystal first and searches its magnetic orders. r²SCANh then relaxes it again on a coarser k-mesh, and its energy is corrected to the usual mesh by the change that r²SCAN shows between the two. That leaves an error of about 2 meV per atom in an insulator, and up to 20 in a metal. Where both functionals give a crystal no moments and a gap of over 0.15 eV, and r²SCAN shows that the coarser mesh displaces its structure, that is corrected in the same way."}, "notes": ["r²SCANh began from r²SCAN's result, and ran on a coarser k-mesh. Its energy is corrected to the usual mesh by the change that r²SCAN shows between the two, which in a metal leaves it uncertain by 5 to 20 meV per atom."], "values": {"volume_Å3_per_atom": 17.01, "density_g_per_cm3": 6.63, "formation_energy_eV_per_atom": -0.021, "band_gap_eV": 0.0, "magnetic_order": "none"}, "structure": {"cell": {"a": 2.936, "c": 11.835}, "sites": [["Ti", "4e", 0, 0, 0.3281], ["Ag", "2a", 0, 0, 0]], "relaxed_in": "r²SCANh", "starting_structure": "a calculated one from the Materials Project", "before_relaxation": {"space_group": "I4/mmm", "cell": {"a": 2.945, "c": 11.824}, "sites": [["Ti", "4e", 0, 0, 0.3285], ["Ag", "2a", 0, 0, 0]]}}, "notes_on_the_results": {"notes": ["Relaxed Ti₂Ag: space group I4/mmm, 3 atoms in the primitive cell, 17.01 Å³ per atom, 6.63 g/cm³", "Neighbours: Ti has 8 Ti (4 at 2.78 and 4 at 2.94 Å) and 4 Ag at 2.91 Å [cuboctahedron]. Ag has 8 Ti at 2.91 Å and 4 Ag at 2.94 Å [cuboctahedron].", "Formation energy: −0.021 eV per atom, from ω-Ti (space group P6/mmm, ferrimagnetic in the lowest state that our search found in r²SCANh, unlike the real metal; r²SCANh puts this form 41 meV per atom lower than hcp Ti) and fcc Ag (space group Fm-3m).", "Magnetism: no moments. No lower state with moments came from a search in r²SCAN, or from a start with high spins in r²SCANh.", "r²SCAN had relaxed the crystal to 17.08 Å³ per atom.", "Band gap (r²SCANh): none, so it is a metal."]}, "run_times": {"this_calculation": ["r²SCAN single point, 6 runs (3 atoms): from 3 s (576 k-points, light settings) to 9 s (243 k-points, spin-polarised) on 4 vCPUs (Intel Xeon), summing to 33 s.", "r²SCAN relaxation (3 atoms, 800 k-points, 6 steps): 8 s on 4 vCPUs (Intel Xeon).", "r²SCAN relaxation (3 atoms, 4,096 k-points, 8 steps): 17 s on 16 vCPUs (Intel Xeon).", "r²SCANh single point, 3 runs (3 atoms, 512 k-points): from 2.1 min (spin-polarised) to 32 min on 16 vCPUs (Intel Xeon), summing to 37 min.", "r²SCANh relaxation (3 atoms, 512 k-points, 5 steps): 93 min on 16 vCPUs (AMD EPYC).", "Together these used 35 vCPU-hours."]}}